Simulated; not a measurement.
{"material": "amorphous SiO₂/largely crystalline HfO₂ with an oxide layer of 75% Ga and 25% Eu", "family": "dipole layers between amorphous silica and largely crystalline hafnia", "design": {"dopant": "Eu", "codopant": "Ga", "share": 75}, "added_cations_1e14_per_cm2": {"Eu": 1.81, "Ga": 5.44}, "method": "Learned potentials made this structure. NEP89 quenched the two films, and PET-MAD relaxed them, and then, with every mass set to 25 u, melted the middle of the stack at 5000 K, held it at 3200 K for 4.5 ps, cooled it to 1400 K in 9 ps and then to 100 K, and relaxed it. r²SCAN in VASP at 420 eV (PAW, Γ point, dipole correction) then relaxed it for up to 12 steps, towards 0.12 eV/Å. Atoms tagged 0 stayed where the potentials put them, and those tagged 2 moved as one body. A threshold shift is the vacuum step of a blank, which is the same stack with a layer of HfO₂, less this stack's. The learned potential is poor for open 4f shells, so it melted Y in place of Eu, and only the DFT relaxation tells the two apart. There Eu is trivalent, with its 4f electrons held in the core, so their levels are left out of the gap. Our DFT code has no PAW file of Eu, Gd or Yb with 4f in the core, so VASP calculated these cells. The undoped ones are our DFT code's.", "check_against_measurements": "This method missed its check: for six elements, differences between mean shifts were 0.32 V off, where 0.25 was allowed and predicting no change gives 0.44. That supports a large change's direction, and not its size. The other quantities are unchecked. No measured shift was compared for Eu. No measured shift was compared for Ga.", "limits": "There is no silicon channel, gate metal or fixed charge, and the layer was put at the interface by hand. The potentials have no explicit long-range electrostatics. PET-MAD's energies favour large dipoles more than r²SCAN's do, so it probably exaggerates differences between layers. The slab's free faces can set its gap. The melt's height is fixed by an assumed volume for each oxide, which the added thickness mostly repeats.", "note": "This is one small glass. Its step scatters from glass to glass by 0.6 to 1.2 V, depending on the layer, so only the mean of many is a prediction. A state's shares are of its weight inside VASP's PAW spheres, and another division would give other shares.", "zero_of_the_shifts": "The blank only adds HfO₂ to HfO₂, which should shift nothing, yet its vacuum step lies 0.26 ± 0.05 V from that of the stack with no layer, for an unknown cause. So the zero of these shifts is unsure by about that much, and those from the blank were mostly more negative than the measured ones. This layer's mean shift is negative from the blank and positive from the stack with no layer, so the calculation doesn't show which way it moves a threshold.", "threshold_shift_of_all_cells_V": {"mean": -0.096, "standard_error": 0.076, "cells": 128, "mean_from_the_stack_with_no_layer": 0.169}, "r2SCAN": {"vacuum_step_hafnia_less_silica_eV": -2.93, "slab_gap_eV": 2.894, "highest_filled_state_shares": {"Si": 0.0, "O": 0.88, "Hf": 0.0, "Ga": 0.04, "Eu": 0.08}, "lowest_empty_state_shares": {"Si": 0.0, "O": 0.14, "Hf": 0.86, "Ga": 0.0, "Eu": 0.0}, "threshold_shift_V": 1.683, "largest_force_left_eV_per_angstrom": 0.147, "dopants": {"Eu": {"effective_coordination_number": 4.06, "oxygen_bond_angstrom": 2.223, "share_of_its_oxygens_on_Si": 0.38, "share_of_its_oxygens_on_Hf": 0.38}, "Ga": {"effective_coordination_number": 3.86, "oxygen_bond_angstrom": 1.849, "share_of_its_oxygens_on_Si": 0.27, "share_of_its_oxygens_on_Hf": 0.59}}, "Si_O_Si_bridges": 41, "oxygens_on_one_Si": 14, "O_O_bonds": 0}, "structure_from_the_learned_potentials": {"cell_angstrom": [10.5, 10.5, 29.0], "elements": "Si O O O O O O Si O Si O O Si O Si Si O O O O O O O Si O Si Si Si O Si O O Si O Si O O O Si Si O O O O O O Si Si O O O O O O Si Si O O O O O Si Si O O O O Si O Si O Si Hf O O Hf O O Hf Hf Hf O O Hf O O Hf O O O O O O Hf Hf O O Hf O O O O O O O O Hf O O Hf O O Hf Hf O O Hf O O O O O O Hf O Hf O O O Hf O O O Hf Hf Hf Hf O O O O O Hf Hf O Ga Ga Ga Ga Ga O O O O O O Eu O Eu O Ga O O O", "tags": "11101010101011101001100101010110001111101001011000011100110100110100000121111222111222112121221211121112111222122122121122212111121221212121222211111111111111111111", "positions_angstrom": [[8.26, 3.391, 11.843], [2.254, 8.756, 14.877], [3.072, 6.186, 14.22], [4.388, 4.452, 6.268], [3.954, 6.138, 9.922], [7.135, 4.186, 6.201], [1.945, 2.343, 12.001], [8.097, 5.47, 6.576], [7.327, 2.087, 12.203], [2.338, 1.19, 6.012], [6.289, 1.263, 9.997], [5.652, 2.505, 7.645], [4.746, 7.529, 9.786], [7.557, 6.418, 10.202], [0.324, 7.524, 12.671], [0.326, 8.301, 8.637], [8.009, 8.651, 11.461], [5.387, 7.601, 8.245], [7.51, 8.94, 7.179], [6.136, 10.232, 12.191], [0.278, 6.456, 13.889], [2.685, 3.723, 7.98], [7.8, 0.941, 7.769], [0.878, 3.255, 11.116], [9.202, 10.196, 5.623], [6.102, 1.212, 11.605], [0.176, 9.542, 5.955], [2.657, 7.244, 15.305], [9.549, 5.746, 5.875], [3.133, 1.423, 11.377], [9.917, 6.907, 11.479], [5.148, 8.707, 5.983], [6.307, 1.23, 8.417], [0.181, 9.492, 7.569], [2.355, 8.957, 10.904], [7.388, 0.55, 16.366], [9.332, 8.115, 9.249], [3.634, 8.694, 9.963], [7.39, 5.074, 9.326], [5.132, 10.328, 6.24], [9.856, 3.107, 11.648], [1.743, 5.409, 6.04], [5.978, 4.854, 8.482], [3.36, 1.817, 9.799], [0.517, 6.892, 7.847], [2.61, 10.402, 11.571], [6.48, 1.866, 16.546], [0.481, 6.482, 6.273], [0.49, 7.967, 5.487], [2.345, 2.781, 5.554], [3.814, 0.568, 5.694], [5.603, 7.818, 11.16], [1.187, 8.913, 9.81], [1.49, 4.752, 11.095], [2.765, 4.144, 6.41], [6.256, 7.944, 6.915], [7.688, 3.89, 10.385], [8.103, 4.368, 13.116], [8.501, 5.274, 8.151], [4.592, 1.679, 12.038], [6.557, 0.323, 5.577], [7.849, 10.387, 6.508], [6.553, 8.678, 12.163], [1.815, 7.915, 12.06], [1.267, 0.123, 5.382], [0.927, 2.63, 9.598], [5.297, 0.058, 7.865], [2.272, 2.344, 8.725], [1.971, 1.234, 7.596], [5.749, 4.013, 7.091], [7.004, 6.656, 6.296], [8.705, 7.506, 10.581], [10.039, 2.193, 23.182], [1.976, 0.392, 19.901], [7.234, 3.978, 19.946], [0.81, 5.493, 19.409], [9.916, 0.58, 19.678], [3.641, 3.942, 23.609], [2.199, 7.44, 22.087], [4.79, 5.69, 23.175], [8.657, 4.307, 18.117], [7.383, 2.598, 17.791], [3.986, 7.346, 16.342], [10.038, 5.692, 23.191], [6.039, 5.691, 21.59], [6.081, 0.44, 23.556], [0.608, 2.253, 19.518], [10.194, 1.862, 17.54], [8.89, 7.443, 23.618], [1.458, 6.814, 16.382], [8.893, 0.449, 23.617], [0.714, 3.784, 14.852], [8.891, 3.941, 23.612], [4.788, 9.188, 23.181], [0.564, 9.374, 19.552], [0.789, 9.185, 21.606], [7.13, 5.757, 17.895], [6.005, 2.184, 19.421], [9.877, 3.826, 19.696], [0.832, 3.944, 23.555], [4.856, 3.95, 19.077], [7.203, 7.474, 19.967], [6.857, 8.591, 17.653], [3.317, 9.189, 21.793], [2.65, 5.669, 18.465], [0.451, 4.397, 17.463], [3.332, 0.534, 18.227], [8.568, 2.193, 21.793], [0.833, 0.442, 23.555], [7.454, 7.442, 22.084], [7.223, 0.378, 19.475], [3.641, 7.44, 23.608], [10.04, 9.192, 23.193], [5.986, 5.705, 19.525], [8.568, 9.194, 21.806], [3.313, 5.691, 21.792], [5.912, 9.149, 19.359], [0.796, 2.191, 21.6], [2.303, 2.363, 18.292], [4.333, 9.308, 18.085], [0.787, 5.695, 21.604], [3.32, 2.189, 21.799], [6.082, 3.947, 23.556], [0.026, 5.472, 15.57], [3.642, 0.438, 23.612], [3.085, 7.607, 18.155], [3.099, 3.752, 16.324], [4.277, 4.366, 12.377], [9.547, 6.196, 18.616], [7.456, 0.443, 22.089], [1.582, 7.514, 19.808], [8.566, 5.693, 21.803], [6.081, 7.437, 23.552], [8.814, 0.347, 17.816], [7.452, 3.944, 22.084], [1.321, 2.726, 16.362], [4.788, 2.19, 23.188], [1.915, 3.902, 20.067], [6.042, 2.197, 21.605], [1.806, 9.344, 17.859], [0.832, 7.443, 23.565], [6.042, 9.186, 21.599], [2.203, 3.94, 22.083], [2.205, 0.439, 22.085], [2.265, 0.891, 16.223], [1.359, 9.83, 15.998], [3.243, 5.164, 11.227], [7.387, 4.27, 14.758], [9.362, 8.672, 14.941], [3.287, 3.992, 18.154], [10.13, 8.857, 13.357], [4.666, 0.694, 19.762], [6.607, 8.211, 13.711], [8.671, 7.342, 15.957], [6.044, 5.474, 15.016], [9.445, 8.969, 18.423], [4.228, 4.402, 14.431], [10.01, 10.024, 16.03], [6.239, 7.476, 15.645], [6.265, 2.821, 15.278], [8.321, 7.468, 18.037], [4.657, 7.251, 19.41], [5.108, 1.618, 17.442], [8.73, 4.508, 16.041]]}, "structure_after_r2SCAN": {"cell_angstrom": [10.5, 10.5, 29.0], "elements": "Si O O O O O O Si O Si O O Si O Si Si O O O O O O O Si O Si Si Si O Si O O Si O Si O O O Si Si O O O O O O Si Si O O O O O O Si Si O O O O O Si Si O O O O Si O Si O Si Hf O O Hf O O Hf Hf Hf O O Hf O O Hf O O O O O O Hf Hf O O Hf O O O O O O O O Hf O O Hf O O Hf Hf O O Hf O O O O O O Hf O Hf O O O Hf O O O Hf Hf Hf Hf O O O O O Hf Hf O Ga Ga Ga Ga Ga O O O O O O Eu O Eu O Ga O O O", "tags": "11101010101011101001100101010110001111101001011000011100110100110100000121111222111222112121221211121112111222122122121122212111121221212121222211111111111111111111", "positions_angstrom": [[8.296, 3.31, 11.739], [2.553, 8.532, 14.572], [3.233, 5.889, 14.004], [4.388, 4.452, 6.268], [3.688, 6.334, 9.758], [7.135, 4.186, 6.201], [2.005, 2.369, 12.03], [8.097, 5.47, 6.576], [7.342, 2.039, 12.176], [2.338, 1.19, 6.012], [6.256, 1.255, 9.997], [5.652, 2.505, 7.645], [4.683, 7.594, 9.709], [7.6, 6.327, 10.248], [0.496, 7.448, 12.498], [0.326, 8.301, 8.637], [8.021, 8.57, 11.445], [5.387, 7.601, 8.245], [7.51, 8.94, 7.179], [6.125, 10.161, 12.111], [0.456, 6.434, 13.777], [2.685, 3.723, 7.98], [7.8, 0.941, 7.769], [0.895, 3.228, 11.141], [9.202, 10.196, 5.623], [6.107, 1.166, 11.593], [0.176, 9.542, 5.955], [2.927, 7.026, 15.046], [9.549, 5.746, 5.875], [3.153, 1.419, 11.381], [9.998, 6.846, 11.386], [5.148, 8.707, 5.983], [6.307, 1.23, 8.417], [0.181, 9.492, 7.569], [2.424, 8.994, 10.836], [7.839, 0.366, 16.135], [9.33, 8.119, 9.244], [3.735, 8.902, 9.913], [7.399, 5.03, 9.314], [5.132, 10.328, 6.24], [9.884, 2.971, 11.652], [1.743, 5.409, 6.04], [5.978, 4.854, 8.482], [3.366, 1.806, 9.807], [0.517, 6.892, 7.847], [2.58, 10.413, 11.598], [6.895, 1.659, 16.287], [0.481, 6.482, 6.273], [0.49, 7.967, 5.487], [2.345, 2.781, 5.554], [3.814, 0.568, 5.694], [5.578, 7.735, 11.079], [1.219, 8.904, 9.792], [1.428, 4.753, 11.152], [2.765, 4.144, 6.41], [6.256, 7.944, 6.915], [7.753, 3.774, 10.274], [8.14, 4.386, 12.93], [8.501, 5.274, 8.151], [4.608, 1.652, 12.104], [6.557, 0.323, 5.577], [7.849, 10.387, 6.508], [6.534, 8.602, 12.065], [1.994, 7.795, 11.901], [1.267, 0.123, 5.382], [0.949, 2.62, 9.624], [5.297, 0.058, 7.865], [2.272, 2.344, 8.725], [1.971, 1.234, 7.596], [5.749, 4.013, 7.091], [7.004, 6.656, 6.296], [8.734, 7.442, 10.555], [10.465, 2.014, 22.87], [2.422, 0.214, 19.617], [7.652, 3.813, 19.66], [1.246, 5.298, 19.082], [10.377, 0.393, 19.378], [4.067, 3.763, 23.297], [2.624, 7.262, 21.775], [5.215, 5.511, 22.863], [9.021, 4.124, 17.915], [7.753, 2.436, 17.533], [4.257, 7.173, 16.061], [10.463, 5.513, 22.879], [6.465, 5.512, 21.278], [6.507, 0.261, 23.244], [1.034, 2.072, 19.206], [10.605, 1.694, 17.271], [9.315, 7.264, 23.305], [1.761, 6.663, 16.19], [9.318, 0.27, 23.305], [1.038, 3.65, 14.616], [9.316, 3.762, 23.3], [5.214, 9.009, 22.869], [1.012, 9.194, 19.261], [1.214, 9.007, 21.293], [7.5, 5.598, 17.647], [6.416, 1.982, 19.14], [10.31, 3.634, 19.414], [1.258, 3.765, 23.243], [5.275, 3.754, 18.789], [7.63, 7.279, 19.689], [7.318, 8.521, 17.464], [3.742, 9.01, 21.481], [3.109, 5.491, 18.177], [0.909, 4.209, 17.204], [3.748, 0.35, 17.919], [8.994, 2.015, 21.481], [1.258, 0.263, 23.243], [7.88, 7.264, 21.772], [7.656, 0.229, 19.275], [4.066, 7.261, 23.296], [10.466, 9.013, 22.88], [6.346, 5.514, 19.238], [8.993, 9.016, 21.494], [3.739, 5.512, 21.48], [6.306, 9.009, 19.094], [1.221, 2.012, 21.288], [2.723, 2.167, 17.996], [4.743, 9.12, 17.795], [1.213, 5.516, 21.291], [3.745, 2.01, 21.486], [6.508, 3.768, 23.244], [0.367, 5.308, 15.384], [4.067, 0.26, 23.3], [3.484, 7.44, 17.891], [3.482, 3.54, 16.01], [4.45, 4.404, 11.893], [9.953, 5.973, 18.355], [7.881, 0.265, 21.777], [2.005, 7.33, 19.512], [8.992, 5.515, 21.49], [6.506, 7.258, 23.239], [9.266, 0.129, 17.554], [7.878, 3.765, 21.771], [1.712, 2.558, 16.065], [5.214, 2.012, 22.876], [2.341, 3.721, 19.765], [6.468, 2.018, 21.293], [2.234, 9.189, 17.578], [1.257, 7.264, 23.253], [6.468, 9.008, 21.286], [2.629, 3.761, 21.771], [2.63, 0.261, 21.772], [2.682, 0.728, 15.921], [1.771, 9.672, 15.709], [3.169, 5.243, 11.054], [7.675, 4.154, 14.65], [9.774, 8.449, 14.795], [3.71, 3.799, 17.83], [10.349, 8.816, 13.16], [5.09, 0.491, 19.467], [6.573, 8.102, 13.596], [9.022, 7.153, 15.802], [6.24, 5.254, 14.914], [9.873, 8.76, 18.232], [4.544, 4.115, 13.971], [10.423, 9.821, 15.874], [6.527, 7.298, 15.528], [6.662, 2.6, 15.024], [8.715, 7.289, 17.851], [5.091, 7.09, 19.113], [5.524, 1.391, 17.176], [9.091, 4.334, 15.858]]}, "run_times": ["melt and quench of 2 cells with the learned potential PET-MAD, 64 runs (164 atoms): 3,142 to 5,667 s each on 4 vCPUs (AMD EPYC).", "r²SCAN relaxation in VASP, 128 runs (164 atoms): 1,102 to 7,473 s each on 16 vCPUs (AMD EPYC, Intel Xeon).", "HSE06 single point in VASP, 4 runs (164 atoms): 1,458 to 1,995 s each on 16 vCPUs (AMD EPYC, Intel Xeon)."]}